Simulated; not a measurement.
{"series": "Si in place of As at the dislocations of GaAs", "what_changes": "the dislocation", "about": "These values are gathered from the members' own records, and the series may have further members that aren't given here. A pair of members is compared in the methods that have both. The methods disagree on it if two put it in opposite orders, each by more than any stated margin, and it's otherwise too close to tell if one is within that margin. Signs are counted likewise. A percentage is null where the mean size is within the margin. Agreement between methods doesn't show that they're right.", "quantities": [{"quantity": "the binding energy at the best place found, with the Fermi level at mid-gap unless a note says otherwise, in eV (positive for attraction)", "methods_and_checks": ["Plane-wave PAW DFT, on periodic arrays of dislocations 1 to 4 nm apart. r²SCAN relaxed the structures, and the other methods are single points. This kind of calculation missed its small check against measurements. In Si, r²SCAN binds neutral O 44% and neutral B 90% more strongly than measured, and neutral Au 53% more weakly, though measurements average over sites. A weaker check of sites, mostly against images of nitride alloys, passed with 9 of 10: in eight cases in GaN, AlN and diamond (four from one experiment) r²SCAN puts the solute on the observed side of the core, as its size alone would, and in GaN it picks the dislocation that gathers more Al, but not the one that gathers more Mg. Binding energies in other hosts, and the charge levels, are unchecked."], "members": [{"member": "30° Shockley partial (As core)", "note": "Its charge is −1 at the core and −1 in the perfect crystal. Its record lists doubts.", "r²SCAN": 0.61, "HSE06": 0.64, "dielectric-dependent r²SCAN hybrid": 0.65}, {"member": "30° Shockley partial (Ga core)", "note": "Its charge is +1 at the core and −1 in the perfect crystal. Its record lists doubts.", "r²SCAN": -0.06, "HSE06": 0.03, "dielectric-dependent r²SCAN hybrid": -0.03}, {"member": "90° Shockley partial (As core; double period)", "note": "Its charge is −1 at the core and −1 in the perfect crystal. Its record lists doubts.", "r²SCAN": 0.89, "HSE06": 0.94, "dielectric-dependent r²SCAN hybrid": 0.94}, {"member": "90° Shockley partial (Ga core; double period)", "note": "Its charge is +1 at the core and −1 in the perfect crystal. Its record lists doubts.", "r²SCAN": 0.04, "HSE06": 0.13, "dielectric-dependent r²SCAN hybrid": 0.05}, {"member": "Frank partial of vacancy type (As core)", "note": "Its charge is +1 at the core and −1 in the perfect crystal. Its Fermi level is 58% of the way up the gap. Its record lists doubts.", "r²SCAN": 0.83, "HSE06": 0.88, "dielectric-dependent r²SCAN hybrid": 0.8}, {"member": "Frank partial of vacancy type (Ga core)", "note": "Its charge is −1 at the core and −1 in the perfect crystal. Its record lists doubts.", "r²SCAN": 0.24, "HSE06": 0.27, "dielectric-dependent r²SCAN hybrid": 0.26}, {"member": "Lomer edge dislocation (As core)", "note": "Its charge is −1 at the core and −1 in the perfect crystal. Its Fermi level is 47% of the way up the gap. In r²SCAN the clean cell would itself take up charge at that Fermi level, so the neutral line isn't the true reference there. Its record lists other doubts.", "r²SCAN": 0.79, "HSE06": 0.83, "dielectric-dependent r²SCAN hybrid": 0.83}, {"member": "Lomer edge dislocation (Ga core)", "note": "Its charge is −1 at the core and −1 in the perfect crystal. Its Fermi level is 47% of the way up the gap. In r²SCAN the clean cell would itself take up charge at that Fermi level, so the neutral line isn't the true reference there. Its record lists other doubts.", "r²SCAN": 0.11, "HSE06": 0.14, "dielectric-dependent r²SCAN hybrid": 0.12}, {"member": "perfect screw dislocation (glide set)", "note": "Its charge is −1 at the core and −1 in the perfect crystal.", "r²SCAN": 0.5, "HSE06": 0.54, "dielectric-dependent r²SCAN hybrid": 0.53}, {"member": "perfect 60° dislocation (As core)", "note": "Its charge is +1 at the core and −1 in the perfect crystal. Its record lists doubts.", "r²SCAN": 0.71, "HSE06": 0.82, "dielectric-dependent r²SCAN hybrid": 0.75}, {"member": "perfect 60° dislocation (Ga core)", "note": "Its charge is −1 at the core and −1 in the perfect crystal. Its record lists doubts.", "r²SCAN": 0.36, "HSE06": 0.4, "dielectric-dependent r²SCAN hybrid": 0.38}], "agreement": {"margin": 0.03, "all methods": {"on_each_member's_sign": {"agree": 10, "disagree": 0, "too_close_to_tell": 1}, "on_each_pair's_order": {"agree": 52, "disagree": 0, "too_close_to_tell": 3}}, "HSE06 against r²SCAN": {"on_each_member's_sign": {"agree": 10, "disagree": 0, "too_close_to_tell": 1}, "on_each_pair's_order": {"agree": 53, "disagree": 0, "too_close_to_tell": 2}, "mean_difference": 0.0545, "mean_absolute_difference_as_percent_of_the_mean_size": 11.7, "mean_absolute_difference_in_changes_between_members_as_percent_of_their_mean_size": 7.6}, "dielectric-dependent r²SCAN hybrid against r²SCAN": {"on_each_member's_sign": {"agree": 10, "disagree": 0, "too_close_to_tell": 1}, "on_each_pair's_order": {"agree": 54, "disagree": 0, "too_close_to_tell": 1}, "mean_difference": 0.0236, "mean_absolute_difference_as_percent_of_the_mean_size": 6.2, "mean_absolute_difference_in_changes_between_members_as_percent_of_their_mean_size": 5.9}}}]}